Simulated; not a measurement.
{"formula": "CdS", "space_group": "P6_3mc", "property": "point defect", "of": {"defect": "S vacancy", "site": ["S", "2b", "1/3", "2/3", 0.2917]}, "method": {"name": "r²SCAN+rVV10 supercell at one k-point, searched from several starting structures in PBEsol, corrected for its size, and set against HSE06's band edges", "program": "VASP 6.6.1, with our DFT code for the band edges and the permittivity, and pydefect 0.10.1 for the correction", "known_error": "Seven anion vacancies' levels were 0.6 eV from measured ones on average; formation energies were 0.5 eV off for Schottky and Frenkel pairs, nearly all in halides, and a like calculation of neutral oxygen vacancies was 0.8 eV off."}, "notes": ["Charges from +2 to 0 were calculated, in a supercell of 84 atoms whose images lie 11.0 Å apart. There, at one mean-value k-point, away from Γ, VASP relaxed nine defect structures with PBEsol, and then, with r²SCAN+rVV10, the best at each charge that the defect held. A relaxation stops, often at its first step in the second functional, once it is predicted to gain under 4 meV more in the first or 8 meV in the second, and that gain is counted. One that runs out of steps may have up to 50 meV left. The size correction (after Kumagai and Oba) uses a static permittivity of 8.8 to 8.9 by axis. Of three sites it is on the one that is lowest at a charge of +2, by 0.06 and 0.09 eV in PBEsol. Its other charges were started only there, and on another site its levels may differ.", "The remaining notes are on the crystal's structure and ground state.", "A crystal with this formula and space group has been made, but this one began from another, predicted structure, and needn't have the same arrangement of atoms.", "The gap in r²SCAN+rVV10 is typically 20 to 30% too narrow, by our tests."], "caution": "Some of these results are doubtful; see the notes after them.", "values": {"host_band_gap_eV": 2.17, "stable_charges": null, "transition_levels": [{"charges": "+2/+1", "above_valence_band_eV": null, "below_conduction_band_eV": null}], "formation_energy_with_fermi_level_at_valence_band_top_eV": {"+2": -0.93, "+1": null}, "formation_energy_with_fermi_level_in_mid_gap_eV": null, "growth_for_these_energies": {"favours_the_defect": "most", "chemical_potentials_from_elements_at_0_K_eV": {"S": -1.57}, "in_equilibrium_with": ["elemental Cd"]}, "opposite_growth": {"chemical_potentials_from_elements_at_0_K_eV": {"S": 0.0}, "in_equilibrium_with": ["elemental S"], "adds_to_formation_energy_eV": 1.57}}, "structure": {"cell": {"a": 4.139, "c": 20.245}, "sites": [["Cd", "2a", 0, 0, 0], ["Cd", "2b", "1/3", "2/3", 0.1665], ["Cd", "2b", "1/3", "2/3", 0.8332], ["S", "2a", 0, 0, 0.1252], ["S", "2b", "1/3", "2/3", 0.2917], ["S", "2b", "1/3", "2/3", 0.9584]], "relaxed_in": "r²SCAN+rVV10", "starting_structure": "a calculated one from the Alexandria database"}, "ground_state": {"method": "r²SCAN+rVV10", "program": "our DFT code", "energy_above_hull_meV_per_atom": 0, "magnetic_order": "none"}, "notes_on_the_results": {"notes": ["Aligned by the mean electrostatic potential, HSE06's valence-band top lies 0.37 eV below r²SCAN+rVV10's, and its conduction-band bottom 0.26 eV above r²SCAN+rVV10's, whose gap is 1.53 eV with the supercell's settings. Unless it is said below, a deep level stays put while those edges move, so its depth changes by that edge's shift.", "The level (+2/+1) isn't settled: at a charge of +1, the search for a trapped electron found only one that has at most a quarter of its orbital on any one atom, and whose depth this method can't give. Such a carrier can still be a small polaron that one atom shares with its neighbours. By r²SCAN or r²SCAN+rVV10, with the self-interaction taken out, most that we examined had over two thirds of their orbital on seven atoms. Whatever that state's energy, the charges +2 and 0 cross 1.08 eV above the valence-band top and 1.09 eV below the conduction-band bottom.", "At a charge of +2, its 4 nearest Cd (at first 2.53 Å away) move about 0.65 Å outwards. At a charge of 0, its 4 nearest Cd (at first 2.53 Å away) move by up to 0.5 Å outwards and 0.6 Å inwards.", "No run was made at a negative charge, since the search stops where PBEsol shows no level of the defect's own for more electrons, so such a state isn't ruled out.", "These further numbers aren't settled. A state at a charge of +1 isn't counted, since a carrier might trap itself more deeply. If it is counted, then by r²SCAN+rVV10's own states, at +2, +1 and 0, the metastable (+2/+1) lies 0.56 eV below the conduction-band bottom. At a charge of +1 the search for a trapped electron found one that is bound by 0.53 eV, but only 17% of it lies on its leading atom. The distortion that traps the electron costs 1.14 eV, so that its light would peak at 0.50 eV.", "Whether a charge more negative than +1 is stable isn't known, since that turns on an energy that this method can't give.", "These numbers aren't settled, and are only for information. The charges that came out stable are +2 and 0. With the Fermi level at the valence-band top, the formation energy came out at 1.13 eV or less at a charge of +1 and 1.23 eV at 0. A bound isn't a run's energy, but that of the next charge with a weakly bound carrier added. Counted from the valence-band top, the runs put the level (+2/0) at 1.08 eV. In mid-gap the formation energy came out at 1.23 eV.", "With the Fermi level less than 0.46 eV above the valence-band top its energy is below zero, so it would form until it had pushed the Fermi level back."]}, "run_times": {"this_property": ["Our DFT code, r²SCAN single point, 2 runs (12 atoms): 14 s (72 k-points) and 17 s (162 k-points) on 4 vCPUs (Intel Xeon).", "Our DFT code, r²SCAN single point with band energies, 2 runs (12 atoms, 72 k-points): 14 s (bands at 3 k-points) and 25 s (bands at 32 k-points) on 4 vCPUs (Intel Xeon).", "Our DFT code, HSE06 single point (12 atoms, 72 k-points): 48 s on 16 vCPUs (AMD EPYC).", "Our DFT code, r²SCAN single point with band energies (12 atoms, 98 k-points, bands at 4 k-points): 17 s on 4 vCPUs (AMD EPYC).", "Our DFT code, r²SCAN DFPT Γ-point phonons, permittivity and Born charges with their ground state (12 atoms, 98 k-points, 200-point k-mesh for the density and further k-points of its own for the field's response): 59 s on 16 vCPUs (AMD EPYC).", "pydefect, finite-size charge corrections, 14 runs: 2 to 8 s each on 4 vCPUs (AMD EPYC), summing to 49 s.", "Its runs, timed or not, include those on the perfect crystal, and any on an element, but not those behind its hull of competing phases."]}}